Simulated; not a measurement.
{"what": "the O 1s and Al 2p XPS lines at a defect", "defect": "interstitial H", "place": "4.9 Å into the amorphous Al₂O₃ from interface 2, amorphous Al₂O₃ over amorphous SiO₂", "stack": "amorphous Al₂O₃ on amorphous SiO₂", "series": ["XPS lines: interstitial H in a stack of amorphous Al₂O₃ on amorphous SiO₂, by its depth at interface 2, amorphous Al₂O₃ over amorphous SiO₂"], "model": "The clean cell has 235 atoms and is 11.0 × 11.0 Å in the plane. It repeats 11 Å of amorphous Al₂O₃ and 13 Å of amorphous SiO₂, with no vacuum. The periodic stack has 11 Å of amorphous Al₂O₃ and 13 Å of amorphous SiO₂, with two abrupt interfaces and no hydrogen. Both glasses were melted and quenched together, with walls to keep their cations from mixing, on the learned potential NEP89, and then annealed on the learned potential PET-MAD, while a restraint kept the layers from polarising along the normal. This one was chosen from 8 that r²SCAN relaxed, by their energies, gaps, built-in fields and odd coordinations. r²SCAN aged it by keeping whichever of 140 local disturbances lowered it, and relaxed its atoms and its period at a fixed area. It is one model of many possible local structures.", "method": "XPS binding energies by ΔSCF in VASP 6.6.1, with plane waves to 420 eV and PAW potentials, in the screened hybrid HSE06, the meta-GGA r²SCAN and the GGA PBEsol, each self-consistent. A binding energy is the total energy with one core electron taken from one atom, less the ground state's, with the atoms held. The valence electrons relax about the hole. The hole is spherical and has no spin, and the other core electrons are frozen, so there are no multiplets, spin–orbit splittings, satellites or widths. The structures were relaxed beforehand in our DFT code's HSE06. The runs have the one k-point (¼, ¼, ¼). The electron leaves the cell, and the hole's periodic images are removed by this study's own solution of Komsa and Pasquarello's model, with the layers' calculated optical permittivities. That leaves a lone hole at its nearest interface, with the thick layer on each side going on for ever, and with any layer of under 8.5 Å between them as it is. No layer has free carriers. The defect has the lowest form that a search found near its site, from starts that were built by rule or proposed by learned potentials. It's named as it was built, and its bonds show what it became. Only a few of the added and near atoms have a hole. Most near ones were picked for a bond to an added atom or for the largest change of their potential in our DFT code, so they aren't typical. Each charge has the spin that a search for lower electronic states found in our DFT code, and keeps it with the hole. Of the charges that stayed at the defect, those given are up to three that HSE06 has lowest as the Fermi level crosses the gap of amorphous Al₂O₃, with the one at its top, and the neutral one of a bare O vacancy. None under −4 was tried, and those over +4 only for some impurities and added protons. The defect's own images are removed by that model too, with static permittivities, and its cell is lined up with the clean stack at the far atoms. The PAW files are Al_GW, H, O and Si_GW. VASP's warning from BRMIX comes once, as a charged cell's run starts from neutral atoms' densities, and is harmless there. Where mixing didn't settle, a run went on by direct minimisation, and any error from FEXCP is that first try's.", "known_errors": "Against measurements, this study's HSE06 values (r²SCAN's at metals) were off on average by 0.32 eV (28.4%) in 55 shifts of atoms at interfaces or defects (with the right sign in 50 of the 51 of 0.3 eV or more), 0.33 eV (12.1%) in 16 shifts between layers (with the right sign in 16 of the 16 of 0.3 eV or more) and 0.42 eV (42% of a typical shift of 1 eV) in 38 lines counted from another element's or from a metal's Fermi level. Our marks are 25% with nine right signs in ten for each of the first two groups, and 0.5 eV for the third. By those, the first misses. Without GeO₂'s values, whose miss led us to change Ge's PAW file, the first group was 0.29 eV (26.6%) off, and the first misses. 49 more measured values have no calculated one. A measured peak's assignment to a bonding is itself often inferred, and some were measured on another shell, as Ga's and Ge's 3d. Of the shifts in the first two groups, O's 12 were 0.50 eV (32.1%) off. As a test of the frozen core, HSE06's shifts between gas molecules were set against all-electron ΔSCF in PySCF: O 1s was, on average over 15 shifts, 0.02 eV (1%) off; Al 2p was, on average over 2 shifts, 0.15 eV (12%) off. In r²SCAN, a cell of twice the area moved six shifts in three clean stacks by up to 0.04 eV (4% of a shift of 1 eV), and a 4 × 4 mesh of k-points by up to 0.01. A shift between two layers includes this model's interface dipole. Its error can only be judged from the band offsets, which have the functional's own error too. Over this study's defects the size checks average 0.02, 0.03 and 0.07 eV at charges 0, ±1 and ±2 (about 9, 3 and 6% of the initial-state changes), though far-reaching forms have none. At ±3 and ±4, where few have one, the correction for the defect's images averages 0.4 eV (25%). No higher charge has one, so those are the least sure. ", "notes": ["With the defect in charge +1, 4 bonds beyond the defect's own atoms have formed or broken, so the changes include a rearrangement of the stack.", "With the defect in charge −1, O223 lies 1.9 Å from its own site in the clean stack; 9 bonds beyond the defect's own atoms have formed or broken, so the changes include a rearrangement of the stack."], "conventions": "A shift is positive where the binding energy is higher, and counts from a layer's mean line in the clean stack: O 1s and Al 2p from that of the amorphous Al₂O₃. A mean line is that of the layer's regular inner atoms, with their mean initial state and the mean screening of up to three of them. A shift's initial-state part is that of the core's Kohn–Sham level in the ground state, and its final-state part is the rest, which comes from how the hole is screened. Each binding energy is calculated as a difference from the same line in a gas, and put on an absolute scale by the measured O 1s at 539.9 eV in H₂O (as given in Huang, J. Chem. Theory Comput., 20, 7990, 2024) and Al 2p at 79.33 eV in Al(C₅H₇O₂)₃ (as given in Schaaf, Lawrence Berkeley Laboratory preprint LBL-4176, 1975, on an old scale that is probably about 0.2 eV low). A shift uses no measured value. The valence edge of amorphous Al₂O₃ is its bulk's, at the layer's middle in the clean stack, in each functional's own bands, and a crystal's includes spin–orbit coupling. Its distance from this cell's last filled level is our DFT code's, with r²SCAN's for PBEsol. A measurement from the Fermi level is higher by that level's height over the edge. An IAO charge is an atom's charge in our DFT code's intrinsic atomic orbitals, in HSE06, without the hole. Atoms keep their numbers in the clean stack. A depth counts from the plane that divides two layers, which an interface's own atoms can lie on either side of. Interface 1 is amorphous Al₂O₃ under amorphous SiO₂. Interface 2 is amorphous Al₂O₃ over amorphous SiO₂. Added atoms follow the last. A change is an atom's binding energy with the defect, less its own in the clean stack. Places in Å count from the defect's centre, with z across the layers.", "mean_lines_of_the_clean_stack": [{"line": "Al 2p", "layer": "amorphous Al₂O₃", "inner_atoms": 24, "of_which_a_hole_counts_in_the_mean": 3, "shift_eV": "the zero", "Al 2p binding energy from the valence edge of amorphous Al₂O₃, eV": {"HSE06": 72.06, "r²SCAN": 72.88, "PBEsol": 73.17}, "standard_deviation_of_their_initial_state_shifts_in_PBEsol_eV": 0.43, "slope_of_the_layer's_initial_state_shifts_along_z_in_PBEsol_eV_per_nm": -0.09, "part of the line that is screening by the other layers, in the continuum model, eV": 0.03}, {"line": "O 1s", "layer": "amorphous Al₂O₃", "inner_atoms": 36, "of_which_a_hole_counts_in_the_mean": 3, "shift_eV": "the zero", "O 1s binding energy from the valence edge of amorphous Al₂O₃, eV": {"HSE06": 528.57, "r²SCAN": 529.46, "PBEsol": 529.8}, "standard_deviation_of_their_initial_state_shifts_in_PBEsol_eV": 0.51, "slope_of_the_layer's_initial_state_shifts_along_z_in_PBEsol_eV_per_nm": -0.09, "part of the line that is screening by the other layers, in the continuum model, eV": 0.03}, {"line": "O 1s", "layer": "amorphous SiO₂", "inner_atoms": 33, "of_which_a_hole_counts_in_the_mean": 3, "shift_eV": {"HSE06": 0.68, "r²SCAN": 0.68, "PBEsol": 0.68}, "O 1s binding energy from the valence edge of amorphous Al₂O₃, eV": {"HSE06": 529.25, "r²SCAN": 530.14, "PBEsol": 530.48}, "standard_deviation_of_their_initial_state_shifts_in_PBEsol_eV": 0.16, "slope_of_the_layer's_initial_state_shifts_along_z_in_PBEsol_eV_per_nm": -0.02, "part of the line that is screening by the other layers, in the continuum model, eV": -0.04}], "the_same_atoms_in_the_clean_stack": [{"atom": "O92", "place": "5.4 Å into the amorphous Al₂O₃ from interface 2", "bonds_angstrom": {"Al19": 1.727, "Al15": 1.741}, "bond_angles_degrees": [104], "iao_charge": -0.93, "O 1s shift, eV": {"HSE06": -1.07, "r²SCAN": -1.05, "PBEsol": -1.01}, "parts_of_PBEsol's_shift_eV": {"initial_state": -0.75, "final_state": -0.26}}, {"atom": "Al16", "place": "4.8 Å into the amorphous Al₂O₃ from interface 2", "bonds_angstrom": {"O113": 1.724, "O59": 1.74, "O82": 1.853, "O223": 1.889}, "iao_charge": 1.38, "Al 2p shift, eV": {"HSE06": 0.34, "r²SCAN": 0.32, "PBEsol": 0.31}, "parts_of_PBEsol's_shift_eV": {"initial_state": 0.29, "final_state": 0.02}}, {"atom": "O223", "place": "5.3 Å into the amorphous Al₂O₃ from interface 1", "bonds_angstrom": {"Al44": 1.75, "Al32": 1.844, "Al16": 1.889}, "bond_angles_degrees": [115, 115, 124], "iao_charge": -0.87, "O 1s shift, eV": {"HSE06": 0.56, "r²SCAN": 0.54, "PBEsol": 0.51}, "parts_of_PBEsol's_shift_eV": {"initial_state": 0.58, "final_state": -0.07}}], "with_the_defect": [{"charge": "+1", "net_spin_moment_mu_B": 0, "Fermi levels at which our DFT code's HSE06 has it lowest of the charges that stayed at the defect, in eV over the valence edge of amorphous Al₂O₃ where that layer comes nearest, in a gap of 5.44 eV": [0.0, 3.69], "place": "5.1 Å into the amorphous Al₂O₃ from interface 2", "new_bonds_angstrom": {"Al3–O74": 2.05, "Al15–O189": 2.12, "Al37–O190": 2.1, "O92–H236": 0.99}, "broken_bonds_angstrom": {"Al37–O197": 3.33}, "atoms_with_a_hole": [{"atom": "O92", "which": "bonded to the added H", "place": "5.6 Å into the amorphous Al₂O₃ from interface 2", "bonds_angstrom": {"H236": 0.985, "Al19": 1.759, "Al15": 1.924}, "bond_angles_degrees": [105, 122, 124], "iao_charge": -0.8, "O 1s shift, eV": {"HSE06": 1.4, "r²SCAN": 1.41, "PBEsol": 1.29}, "parts_of_PBEsol's_shift_eV": {"initial_state": 1.07, "final_state": 0.22}, "change_eV": {"HSE06": 2.47, "r²SCAN": 2.46, "PBEsol": 2.3}, "parts_of_PBEsol's_change_eV": {"initial_state": 1.82, "final_state": 0.48}}, {"atom": "Al16", "which": "3.9 Å from the defect's centre", "place": "4.7 Å into the amorphous Al₂O₃ from interface 2", "bonds_angstrom": {"O113": 1.722, "O59": 1.748, "O82": 1.831, "O223": 1.881}, "iao_charge": 1.38, "Al 2p shift, eV": {"HSE06": 0.67, "r²SCAN": 0.65, "PBEsol": 0.63}, "parts_of_PBEsol's_shift_eV": {"initial_state": 0.6, "final_state": 0.03}, "change_eV": {"HSE06": 0.33, "r²SCAN": 0.33, "PBEsol": 0.32}, "parts_of_PBEsol's_change_eV": {"initial_state": 0.3, "final_state": 0.02}}, {"atom": "O223", "which": "4.2 Å from the defect's centre", "place": "5.3 Å into the amorphous Al₂O₃ from interface 1", "bonds_angstrom": {"Al44": 1.749, "Al32": 1.837, "Al16": 1.881}, "bond_angles_degrees": [113, 117, 124], "iao_charge": -0.87, "O 1s shift, eV": {"HSE06": 0.97, "r²SCAN": 0.95, "PBEsol": 0.89}, "parts_of_PBEsol's_shift_eV": {"initial_state": 0.94, "final_state": -0.05}, "change_eV": {"HSE06": 0.41, "r²SCAN": 0.41, "PBEsol": 0.38}, "parts_of_PBEsol's_change_eV": {"initial_state": 0.36, "final_state": 0.02}}], "near_atoms_angstrom": {"H236": [0.0, 0.0, 0.0], "O92": [-0.8, 0.29, 0.5], "O199": [0.91, -0.69, -1.03], "Al46": [-0.31, -1.99, -1.04], "Al19": [-0.69, 1.07, 2.07], "Al41": [0.99, 0.96, -2.07], "Al15": [-2.46, -0.68, 0.53], "Al7": [2.59, -0.45, -0.17], "O59": [2.17, 1.31, -0.77], "O180": [-2.03, -1.51, -0.99], "O185": [-0.68, 0.75, -2.71], "O95": [-0.28, -2.99, 0.43], "O179": [0.95, 1.36, 2.56], "O200": [0.77, -1.41, 2.63], "O188": [-1.99, -1.74, 1.81], "Al10": [1.11, -2.7, 1.5], "O177": [-1.2, 2.65, 1.58], "Al16": [2.51, 2.98, -0.37], "O223": [1.48, 3.77, 0.98]}, "PBEsol's initial-state changes of the near atoms' lines, with no hole, eV": {"O92 1s": 1.82, "O199 1s": 1.14, "Al46 2p": 0.58, "Al19 2p": 0.77, "Al41 2p": 0.56, "Al15 2p": 1.05, "Al7 2p": 0.61, "O59 1s": 0.65, "O180 1s": 0.65, "O185 1s": 0.74, "O95 1s": 0.42, "O179 1s": 0.42, "O200 1s": 0.35, "O188 1s": 0.28, "Al10 2p": 0.38, "O177 1s": 0.53}}, {"charge": "−1", "net_spin_moment_mu_B": 0, "Fermi levels at which our DFT code's HSE06 has it lowest of the charges that stayed at the defect, in eV over the valence edge of amorphous Al₂O₃ where that layer comes nearest, in a gap of 5.44 eV": [3.71, 5.44], "place": "5.4 Å into the amorphous Al₂O₃ from interface 2", "new_bonds_angstrom": {"Al5–O89": 2.11, "Al11–O121": 1.93, "Al16–H236": 1.62, "Al31–O223": 1.92, "Al32–O118": 1.84, "Al44–H236": 1.9}, "broken_bonds_angstrom": {"Al8–O77": 2.32, "Al16–O223": 3.83, "Al30–O175": 3.05, "Al37–O197": 2.59, "Al39–O206": 3.23}, "atoms_with_a_hole": [{"atom": "O92", "which": "3.7 Å from the defect's centre", "place": "5.4 Å into the amorphous Al₂O₃ from interface 2", "bonds_angstrom": {"Al19": 1.74, "Al15": 1.754}, "bond_angles_degrees": [107], "iao_charge": -0.92, "O 1s shift, eV": {"HSE06": -1.32, "r²SCAN": -1.3, "PBEsol": -1.24}, "parts_of_PBEsol's_shift_eV": {"initial_state": -0.98, "final_state": -0.26}, "change_eV": {"HSE06": -0.25, "r²SCAN": -0.25, "PBEsol": -0.23}, "parts_of_PBEsol's_change_eV": {"initial_state": -0.23, "final_state": 0.0}}, {"atom": "Al16", "which": "bonded to the added H", "place": "4.6 Å into the amorphous Al₂O₃ from interface 2", "bonds_angstrom": {"H236": 1.617, "O113": 1.725, "O59": 1.742, "O82": 1.819}, "iao_charge": 1.23, "Al 2p shift, eV": {"HSE06": -0.92, "r²SCAN": -0.93, "PBEsol": -0.87}, "parts_of_PBEsol's_shift_eV": {"initial_state": -0.74, "final_state": -0.13}, "change_eV": {"HSE06": -1.27, "r²SCAN": -1.25, "PBEsol": -1.18}, "parts_of_PBEsol's_change_eV": {"initial_state": -1.03, "final_state": -0.15}}, {"atom": "O223", "which": "2.5 Å from the defect's centre", "place": "3.7 Å into the amorphous Al₂O₃ from interface 1", "bonds_angstrom": {"Al32": 1.759, "Al44": 1.775, "Al31": 1.92}, "bond_angles_degrees": [99, 115, 142], "iao_charge": -0.89, "O 1s shift, eV": {"HSE06": -0.85, "r²SCAN": -0.85, "PBEsol": -0.79}, "parts_of_PBEsol's_shift_eV": {"initial_state": -0.71, "final_state": -0.08}, "change_eV": {"HSE06": -1.4, "r²SCAN": -1.39, "PBEsol": -1.3}, "parts_of_PBEsol's_change_eV": {"initial_state": -1.28, "final_state": -0.02}}], "near_atoms_angstrom": {"H236": [0.0, 0.0, 0.0], "Al16": [1.18, -0.77, -0.79], "Al44": [-0.13, 1.75, 0.74], "O167": [-0.96, 2.02, -0.8], "O223": [-0.22, 0.95, 2.33], "O113": [2.42, -0.73, 0.41], "O212": [1.57, 2.23, 0.31], "O123": [-0.74, -1.0, -2.5], "O59": [0.97, -2.47, -1.11], "O230": [-2.76, -0.23, -1.03], "O82": [1.78, -0.07, -2.36], "Al32": [-0.08, -0.62, 3.1], "O177": [-2.68, -0.93, 1.46], "O179": [-0.35, -2.2, 2.33], "Al25": [-2.76, 1.51, -1.04], "O125": [1.77, -0.67, 2.98], "Al27": [0.42, -0.2, -3.54], "O92": [-2.13, -2.98, 0.04]}, "PBEsol's initial-state changes of the near atoms' lines, with no hole, eV": {"Al16 2p": -1.03, "Al44 2p": -0.83, "O167 1s": -0.81, "O223 1s": -1.28, "O113 1s": -0.34, "O212 1s": -0.72, "O123 1s": -0.36, "O59 1s": -0.33, "O230 1s": -0.35, "O82 1s": -0.41, "Al32 2p": -1.0, "O177 1s": -0.06, "O179 1s": -0.32, "Al25 2p": -0.62, "O125 1s": -0.81, "Al27 2p": -0.65}}], "agreement_of_the_functionals_on_the_changes": {"margin": 0.1, "all methods": {"on_each_atom's_sign": {"agree": 6, "disagree": 0}, "on_each_pair's_order": {"agree": 14, "disagree": 0, "too_close_to_tell": 1}}, "r²SCAN against HSE06": {"on_each_atom's_sign": {"agree": 6, "disagree": 0}, "on_each_pair's_order": {"agree": 14, "disagree": 0, "too_close_to_tell": 1}, "mean_difference": 0.00333, "mean_absolute_difference_as_percent_of_the_mean_size": 0.7, "mean_absolute_difference_in_changes_between_atoms_as_percent_of_their_mean_size": 0.7}, "PBEsol against HSE06": {"on_each_atom's_sign": {"agree": 6, "disagree": 0}, "on_each_pair's_order": {"agree": 14, "disagree": 0, "too_close_to_tell": 1}, "mean_difference": 0.0, "mean_absolute_difference_as_percent_of_the_mean_size": 6.9, "mean_absolute_difference_in_changes_between_atoms_as_percent_of_their_mean_size": 7.0}}, "median minutes for one hole on 32 CPUs, with each functional starting from the last one's orbitals": {"PBEsol": 3.1, "r²SCAN": 3.3, "HSE06": 13.2}, "run_times": ["single points of the ground state in VASP, in PBEsol, then r²SCAN, then HSE06, 3 runs (235 to 236 atoms): 1,470 to 2,156 s each on 32 vCPUs (AMD EPYC).", "single points with a core hole in VASP, in PBEsol, then r²SCAN, then HSE06, 18 runs (235 to 236 atoms): 823 to 3,764 s each on 32 vCPUs (AMD EPYC, Intel Xeon)."]}